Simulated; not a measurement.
{"formula": "I", "space_group": "Cmce", "property": "sound speeds, the Debye temperature, and rough estimates of the thermal conductivity", "method": {"name": "Christoffel's equation for sound, starting from the crystal as relaxed in vdW-DF3-opt2", "program": "VASP 6.6.1", "run_in": "vdW-DF3-opt2", "by_quantity": ["Debye temperature, longitudinal speed of sound, transverse speed of sound: vdW-DF3-opt2, from the elastic constants"], "in_general": "The elastic constants, from strained cells in the ground state's own method, give the speeds and the Debye temperature. Cahill's model gives the conductivity of a glass, and Slack's formula a rough one for the crystal, with no scattering calculated and the anharmonicity guessed from Poisson's ratio. In our test on 51 measured crystals, with r²SCAN's elastic constants, Slack's was typically off by a factor of 2.6, either way. The ground state's own program gives the stresses. Our own scripts fit the elastic constants to them, and apply the published formulas.", "caveats": ["Its strongest bonds join up in one direction at most, so the forces between its chains, molecules, ions or lone atoms set most of its speeds. Vibrations, which are left out, would soften those forces. Cahill's model counts every atom, and so can be too high for a crystal of stiff molecules."]}, "notes": ["Its strongest bonds join up in one direction at most, so the forces between its chains, molecules, ions or lone atoms set most of its speeds. Vibrations, which are left out, would soften those forces. Cahill's model counts every atom, and so can be too high for a crystal of stiff molecules."], "values": {"longitudinal_sound_speed_of_a_polycrystal_in_km/s": 2.38, "shear_sound_speed_of_a_polycrystal_in_km/s": 1.41, "Debye_mean_of_the_sound_speeds_in_km/s": 1.4, "highest_sound_speed_in_any_direction_in_km/s": 3.64, "lowest_sound_speed_in_any_direction_in_km/s": 0.89, "acoustic_impedance_of_a_polycrystal_in_MRayl": 12.7, "Debye_temperature_from_the_elastic_constants_in_K": 122, "least_lattice_thermal_conductivity_at_300_K_by_Cahill's_model_in_W/(m_K)": 0.25, "lattice_thermal_conductivity_at_300_K_by_Slack's_formula_in_W/(m_K)": 1.7}, "structure": {"cell": {"a": 7.259, "b": 4.497, "c": 9.665}, "sites": [["I", "8f", 0, 0.1733, 0.1224]], "relaxed_in": "vdW-DF3-opt2", "starting_structure": "a measured one from the Crystallography Open Database"}, "notes_on_the_results": {"notes": ["Sound, from the elastic constants by VASP's vdW-DF3-opt2: in a polycrystal 2.38 km/s lengthwise and 1.41 in shear, from a bulk modulus of 16.1 GPa, a shear modulus of 10.6 GPa and a density of 5.34 g/cm³. Its acoustic impedance is 12.7 MRayl.", "The three waves' speeds in km/s are 1.95, 1.19 and 0.89 along a; 2.57, 2.30 and 1.19 along b; 3.15, 2.57 and 0.89 along c. Over all directions they range from 0.89 to 3.64.", "Debye temperature: 122 K, from a mean speed of 1.40 km/s, which is over the single crystal's directions and weights the slowest waves most.", "Cahill's model gives 0.25 W/(m K) at 300 K for the conductivity that its lattice would have as a glass, which is roughly the least that it could have.", "Slack's formula gives 1.7 W/(m K) at 300 K, for 4 atoms in the primitive cell and a Grüneisen parameter of 1.41, which is only guessed from Poisson's ratio, 0.23. No scattering of phonons was calculated."]}, "run_times": {"this_calculation": ["The learned potential PET-OMat, finite-difference Hessian to precondition DFT's relaxation, 7 runs (4 atoms): 8 to 11 s each on 4 vCPUs (AMD EPYC), summing to 70 s.", "VASP, vdW-DF3-opt2 relaxation in a fixed cell for the elastic constants, 7 runs (4 atoms, 384 k-points): from 66 s (2 steps) to 2.6 min (3 steps) on 16 vCPUs, summing to 15 min.", "Together these used 4.0 vCPU-hours."]}}